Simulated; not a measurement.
{"formula": "CrBr3", "space_group": "R-3", "property": "relaxed structure and ground state", "method": {"name": "RPBE", "program": "dft", "in_general": "The crystal is relaxed with density functional theory in a plane-wave PAW code, using RPBE, a GGA functional, with spin. DFT starts from a learned potential's guess (PET-MAD or PET-OMat) where that lies near the starting structure, and from the starting structure too where the guess goes far. A few collinear magnetic orders are tried wherever a moment survives, and the relaxation keeps the starting symmetry unless such an order lowers it. All this is at 0 K, for perfectly ordered crystals, without zero-point energy, spin–orbit coupling, a Hubbard U or long-range dispersion forces.", "caveats": ["It is sometimes given in P3, a subgroup of this structure's R-3."]}, "caution": "Some of these results are doubtful; see the notes after them.", "values": {"volume_Å3_per_atom": 36.43, "density_g_per_cm3": 3.32, "formation_energy_eV_per_atom": -0.82, "band_gap_eV": 1.47, "least_direct_gap_eV": 1.48, "magnetic_order": "ferromagnetic", "net_spin_moment_μB_per_formula_unit": 3.0, "largest_atomic_spin_moment_μB": 2.87}, "structure": {"cell": {"a": 6.581, "c": 23.311}, "sites": [["Cr", "6c", 0, 0, 0.1667], ["Br", "18f", -0.0305, 0.3029, 0.1045]], "relaxed_in": "RPBE", "starting_structure": "a measured one from the Crystallography Open Database", "before_relaxation": {"space_group": "R-3", "cell": {"a": 6.26, "c": 18.2}, "sites": [["Cr", "6c", 0, 0, 0.1667], ["Br", "18f", 0, 0.3333, 0.0887]]}}, "measured": ["Measured at an unlisted temperature: a = 6.260 Å and c = 18.200 Å (Kongelige Norske Videnskapers Selskab, Forhandlinger 5, 42, 1932; COD 1010151). Cells that old were often given in kX units, and so may be 0.2% too short. The relaxed volume is 41.5% larger. In the measured cell, the relaxed fractional coordinates put the farthest atom 0.34 Å from its measured place."], "notes_on_the_results": {"notes": ["Relaxed CrBr₃: space group R-3, 8 atoms in the primitive cell, 36.43 Å³ per atom, 3.32 g/cm³", "Neighbours: Cr has 6 Br at 2.55 Å [CrBr₆ octahedron, angles 84 to 95°]. Br has 2 Cr at 2.55 Å (96° apart). The shortest Cr–Cr distance is 3.80 Å.", "The strongest bonds, judged by their lengths, form layers, and the shortest contact between those is Br–Br at 5.30 Å.", "DFT ends in this structure both from the starting structure and from a learned potential's guess.", "Formation energy: −0.820 eV per atom, from antiferromagnetic bcc Cr (space group Im-3m) and solid Br₂ (space group Cmce).", "Magnetism: undecided, since the lowest states are too close to rank with confidence. One has opposed spins and no net moment, and the results here are for another, which is ferromagnetic, with a net moment of 3.00 μB per formula unit (μ₀M = 0.240 T). The moments within atomic spheres, whose radii are about 0.4 of each atom's shortest bond and so grow with it, are Cr 2.87, Br −0.05 μB.", "This is the lowest state found from 14 collinear starts. On the structure relaxed from parallel spins, rougher runs with fewer k-points give the states these energies in meV per Cr, by the share of Cr–Cr pairs that are opposed: parallel, 0; none at 3.80 Å and all at 7.77 Å, 0.0; 1/3 at 3.80 Å and none at 7.77 Å, +7.5; 1/3 at 3.80 Å and all at 7.77 Å, +7.5; all at 3.80 Å and none at 7.77 Å, +16.3. With the full k-points, and relaxed only where that promised a gain, the best other state lies within 0.1 meV per Cr of it. The list leaves out further states, from +13.6 up.", "Band gap (RPBE): 1.47 eV, indirect, from the zone-boundary point k = (0.5, 0, 0.5) to the zone-boundary point k = (0, 0.5, 1). Both edges belong to the majority spin. The least direct gap within one spin is 1.48 eV, at the zone-boundary point k = (0, 0.5, 1). Here k is in the reciprocal axes of the conventional cell."], "on_the_method": {"caveats": ["Its layers, chains or molecules are all but unbound in this functional, so its volume probably depends on where the relaxation stopped."]}}, "run_times": {"this_calculation": ["RPBE single point, 17 runs: from 4 s (8 atoms, 25 k-points, light settings) to 10 s (16 atoms, 16 k-points, spin-polarised, light settings) on 4 vCPUs (AMD EPYC), summing to 1.7 min.", "RPBE single point (16 atoms, 64 k-points, spin-polarised, light settings): 6 s on 16 vCPUs (AMD EPYC).", "RPBE relaxation, 4 runs (8 atoms, spin-polarised): from 6 s (36 k-points, 2 steps) to 18 s (50 k-points, 9 steps) on 4 vCPUs (AMD EPYC), summing to 47 s.", "RPBE relaxation, 2 runs (spin-polarised, 2 steps): 5 s (8 atoms, 196 k-points) and 6 s (16 atoms, 98 k-points) on 16 vCPUs (AMD EPYC).", "RPBE single point with band energies, 2 runs (8 atoms, 196 k-points, spin-polarised): 7 s (bands at 60 k-points) and 10 s (bands at 52 k-points) on 16 vCPUs (AMD EPYC).", "Together these used 19 vCPU-minutes."]}}